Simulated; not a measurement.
{"formula": "CrN", "space_group": "Pmmn", "property": "relaxed structure and ground state", "method": {"name": "BLYP", "program": "dft", "in_general": "The crystal is relaxed with density functional theory in a plane-wave PAW code, using BLYP, a GGA functional, with spin. DFT starts from a learned potential's guess (PET-MAD or PET-OMat) where that lies near the starting structure, and from the starting structure too where the guess goes far. A few collinear magnetic orders are tried wherever a moment survives, and the relaxation keeps the starting symmetry unless such an order lowers it. All this is at 0 K, for perfectly ordered crystals, without zero-point energy, spin–orbit coupling, a Hubbard U or long-range dispersion forces."}, "values": {"volume_Å3_per_atom": 9.15, "density_g_per_cm3": 5.99, "formation_energy_eV_per_atom": -0.435, "band_gap_eV": 0.0, "magnetic_order": "antiferromagnetic", "net_spin_moment_μB_per_formula_unit": 0.0, "largest_atomic_spin_moment_μB": 2.13}, "structure": {"origin_choice": 2, "cell": {"a": 3.026, "b": 4.161, "c": 2.907}, "sites": [["Cr", "2a", 0.25, 0.25, 0.2103], ["N", "2b", 0.25, 0.75, 0.2769]], "relaxed_in": "BLYP", "starting_structure": "a measured one from the Crystallography Open Database", "before_relaxation": {"space_group": "Fm-3m", "cell": {"a": 4.148}, "sites": [["Cr", "4a", 0, 0, 0], ["N", "4b", 0.5, 0.5, 0.5]]}}, "measured": ["Measured at an unlisted temperature, in space group Fm-3m: a = 4.148 Å (Nolze et al., Mineralogical Magazine, 2006; COD 9016422). The relaxed volume is 2.6% larger. The relaxed crystal is less symmetric than the measured one: its cell's shape differs by strains of up to 2.3%, and its atoms are displaced by up to 0.12 Å. The measured crystal has half as many atoms in its primitive cell."], "notes_on_the_results": {"notes": ["Relaxed CrN: space group Pmmn, 4 atoms in the primitive cell, 9.15 Å³ per atom, 5.99 g/cm³", "The crystal began in space group Fm-3m with 2 atoms in the primitive cell, and lost some of that symmetry.", "Neighbours: Cr has 6 N (2 at 2.07, 2 at 2.09 and 2 at 2.12 Å) and 12 Cr at 2.85 to 3.07 Å [CrN₆ octahedron, angles 86 to 94°]. N has 6 Cr (2 at 2.07, 2 at 2.09 and 2 at 2.12 Å).", "Formation energy: −0.435 eV per atom, from antiferromagnetic bcc Cr (space group Im-3m) and N₂ molecules.", "Magnetism: antiferromagnetic, with no net moment. Spins are opposed in all of the Cr–Cr pairs at 2.85 Å and in all at 2.91 Å. The spins form (001) layers 1.2 to 1.7 Å apart, two up and two down. In the usual cubic axes of the undistorted crystal, they are (110) layers. The pairs that N bridges at over 140° are Cr–N–Cr at 4.16 Å (169°), all parallel; and Cr–N–Cr at 4.20 Å (179°), all opposed. The moments within atomic spheres, whose radii are about 0.4 of each atom's shortest bond and so grow with it, are Cr ±2.13 μB.", "This is the lowest state found from 17 collinear starts. On the structure relaxed from parallel spins, rougher runs with fewer k-points give the states these energies in meV per Cr, by the share of Cr–Cr pairs that are opposed: 2/3 at 2.98 Å and 1/3 at 4.21 Å, −218; 7/12 at 2.98 Å and half at 4.21 Å, −193; this order (half at 2.98 Å and 2/3 at 4.21 Å), −185; 2/3 at 2.98 Å and none at 4.21 Å, −184; half at 2.98 Å and all at 4.21 Å, −184; parallel, 0. With each relaxed and with the full k-points, this state lies 257 meV per Cr below parallel spins. The order that is lowest in the list ends 36 meV per Cr above this one. The list leaves out further states, from −115 up.", "By our own fit to the orders' energies, the Cr–Cr pairs at 2.98 Å favour opposed spins, yet this order has half of them parallel. So a non-collinear order, which this search leaves out, is likely to be lower on the undistorted crystal, although this order's distortion can make up for that.", "Band gap (BLYP): none, as the valence and conduction bands overlap, by at least 0.27 eV. The density of states at the Fermi level, averaged over about 0.1 eV, is 0.13 per eV per atom."]}, "run_times": {"this_calculation": ["BLYP single point, 23 runs: from 1 s (2 atoms, 8×8×8 k-mesh, spin-polarised) to 77 s (8 atoms, 864 k-points, spin-polarised, light settings) on 4 vCPUs (Intel Xeon), summing to 3.3 min.", "BLYP single point, 3 runs (8 atoms, spin-polarised): from 8 s (1,024 k-points, light settings) to 21 s (3,456 k-points) on 16 vCPUs (Intel Xeon), summing to 39 s.", "BLYP relaxation, 4 runs (spin-polarised): from 17 s (4 atoms, 1,323 k-points, 6 steps) to 62 s (8 atoms, 600 k-points, 5 steps) on 4 vCPUs (Intel Xeon), summing to 2.6 min.", "BLYP relaxation, 4 runs (spin-polarised): from 13 s (4 atoms, 6,912 k-points, 4 steps) to 93 s (8 atoms, 490 k-points, 12 steps) on 16 vCPUs (Intel Xeon), summing to 3.5 min.", "BLYP single point with band energies, 5 runs (8 atoms, 3,456 k-points, spin-polarised): from 22 s (bands at 10 k-points) to 38 s (bands at 777 k-points) on 16 vCPUs (Intel Xeon), summing to 2.4 min.", "Together these used 2.1 vCPU-hours."]}}